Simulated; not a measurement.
{"formula": "C24H28B2N16O2Sr", "space_group": "P-1", "property": "spin–orbit splittings at the band edges", "method": {"name": "r²SCAN with spin–orbit coupling", "program": "dft", "known_error": "In our tests on 11 semiconductors with no atom heavier than tellurium, r²SCAN's split-off energies were typically 5% under the measured ones (in Carrier and Wei, arXiv:cond-mat/0403409), while its gaps are usually too narrow, and its spin splittings have had only one test against measurement (Sakano et al., arXiv:1205.3005)."}, "notes": ["The bands, and so the gap, were made self-consistent with spin–orbit coupling, with no atom moved.", "The crystal has an inversion, which with time reversal keeps every level twofold, so no band's spins are split.", "Coordinates of k are in the reciprocal axes of the conventional cell.", "The remaining notes are on the crystal's structure and ground state.", "The gap in r²SCAN+rVV10 is typically 20 to 30% too narrow, by our tests."], "values": {"r²SCAN_gap_without_the_coupling_eV": 4.66, "r²SCAN_gap_with_the_coupling_eV": 4.66, "valence_top_at": "zone-boundary point k = (0, 0.5, 0)", "conduction_bottom_at": "near k = (0.33, −0.67, 0.08)", "valence_spin_splitting_meV": 0, "valence_spin_splitting_coefficient_α_eV_Å": 0, "conduction_spin_splitting_meV": 0, "conduction_spin_splitting_coefficient_α_eV_Å": 0}, "structure": {"cell": {"a": 9.209, "b": 9.672, "c": 10.364, "alpha": 94.91, "beta": 106.8, "gamma": 117.22}, "sites": [["Sr", "1a", 0, 0, 0], ["B", "2i", 0.2636, 0.6243, 0.3579], ["C", "2i", 0.0159, 0.187, 0.327], ["C", "2i", 0.0522, 0.4477, 0.803], ["C", "2i", 0.0621, 0.3401, 0.3863], ["C", "2i", 0.1195, 0.3673, 0.8787], ["C", "2i", 0.1598, 0.7908, 0.2148], ["C", "2i", 0.2123, 0.3463, 0.256], ["C", "2i", 0.3043, 0.2383, 0.6727], ["C", "2i", 0.3252, 0.8507, 0.5573], ["C", "2i", 0.3664, 0.6595, 0.6255], ["C", "2i", 0.3885, 0.8847, 0.6997], ["C", "2i", 0.4034, 0.2645, 0.5913], ["C", "2i", 0.4357, 0.6942, 0.1922], ["O", "2i", 0.3095, 0.1639, 0.0235], ["N", "2i", 0.0148, 0.7827, 0.1327], ["N", "2i", 0.1112, 0.1918, 0.2453], ["N", "2i", 0.1275, 0.6541, 0.2567], ["N", "2i", 0.1886, 0.4422, 0.3407], ["N", "2i", 0.3097, 0.7051, 0.5097], ["N", "2i", 0.4066, 0.2644, 0.8084], ["N", "2i", 0.4142, 0.7642, 0.7417], ["N", "2i", 0.4298, 0.6929, 0.3215], ["H", "2i", 0.0164, 0.3842, 0.4556], ["H", "2i", 0.0796, 0.9251, 0.6626], ["H", "2i", 0.1163, 0.5663, 0.787], ["H", "2i", 0.1676, 0.2039, 0.6424], ["H", "2i", 0.2549, 0.406, 0.9383], ["H", "2i", 0.3028, 0.392, 0.2027], ["H", "2i", 0.2908, 0.8934, 0.2461], ["H", "2i", 0.2881, 0.9151, 0.4873], ["H", "2i", 0.3222, 0.6638, 0.1016], ["H", "2i", 0.346, 0.2042, 0.9465], ["H", "2i", 0.3702, 0.5492, 0.6205], ["H", "2i", 0.3698, 0.2554, 0.4811], ["H", "2i", 0.4188, 0.1963, 0.1036], ["H", "2i", 0.4128, 0.9857, 0.7738]], "relaxed_in": "r²SCAN+rVV10", "starting_structure": "a measured one from the Crystallography Open Database"}, "ground_state": {"method": "r²SCAN+rVV10", "program": "dft", "energy_above_hull_meV_per_atom": 175, "magnetic_order": "none"}, "notes_on_the_results": {"notes": ["Without the coupling, neither edge is a threefold level that lies clear of the other bands, so no split-off energy is given."]}, "run_times": {"this_property": ["r²SCAN single point, 2 runs (73 atoms): 11 s (12 k-points) and 33 s (60 k-points) on 16 vCPUs (AMD EPYC).", "r²SCAN single point with band energies, 3 runs (73 atoms, 12 k-points): from 27 s (bands at 15 k-points) to 33 s (bands at 70 k-points) on 16 vCPUs (AMD EPYC), summing to 89 s.", "r²SCAN+SOC single point with band energies (73 atoms, 12 k-points, with a search for the band edges over many further k-points): 58 s on 16 vCPUs (AMD EPYC).", "Together these used 51 vCPU-minutes."]}}